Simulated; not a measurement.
{"formula": "MnAlSi", "space_group": "I4mm", "property": "effective masses", "method": {"name": "r²SCAN without spin–orbit coupling or phonons, as the bare bands' conductivity masses, averaged over each edge's carriers at 300 K", "program": "The DFT code and BoltzTraP2 26.3.1", "known_error": "We have no test on the edges of a gap that may lie between d levels, whose masses depend strongly on the functional."}, "notes": ["A carrier's mass is the harmonic mean over directions.", "The distance to the next band is the least at one k-point, among the states within 0.1 eV of the edge.", "Values are capped at 50 mₑ. A heavier mass is only rough, and the interpolation's noise can make it far too light.", "Coordinates of k are in the reciprocal axes of the conventional cell.", "The remaining notes are on the crystal's structure and ground state.", "In an intermetallic compound, boride, carbide or silicide of a transition metal, the gap in r²SCAN can be too wide as well as too narrow."], "caution": "Some of these results are doubtful; see the notes after them.", "structure": {"cell": {"a": 2.998, "c": 7.924}, "sites": [["Mn", "2a", 0, 0, 0], ["Al", "2a", 0, 0, 0.3272], ["Si", "2a", 0, 0, 0.6419]], "relaxed_in": "r²SCAN", "starting_structure": "a calculated one from the Alexandria database"}, "values": {"electron_mass_mₑ": 1.2, "electron_masses_by_direction_mₑ": {"in the ab plane": 1.5, "along c": 0.94}, "electron_density_of_states_mass_mₑ": 4.5, "effective_density_of_conduction_states_at_300_K_per_cm3": 2.4e+20, "conduction_bottom_at": "near k = (0.25, 0.02, 1)", "distance_to_the_next_conduction_band_eV": 0.85, "hole_mass_mₑ": 1.3, "hole_masses_by_direction_mₑ": {"in the ab plane": 0.87, "along c": "over 50"}, "hole_density_of_states_mass_mₑ": 3.2, "effective_density_of_valence_states_at_300_K_per_cm3": 1.5e+20, "valence_top_at": "zone-boundary point k = (0, 0, 1)", "distance_to_the_next_valence_band_eV": 0.37}, "ground_state": {"method": "r²SCAN", "program": "dft", "energy_above_hull_meV_per_atom": 29, "magnetic_order": "none"}, "notes_on_the_results": {"notes": ["Holes, whose edge lies at the zone-boundary point k = (0, 0, 1): 0.87 mₑ in the ab plane and 180 along c, with a harmonic mean of 1.30. Their density-of-states mass, with all bands and valleys, is 3.22 mₑ. At the edge's own wavevector, the next band lies 0.45 eV lower. Among the states within 0.1 eV of the edge, that vertical distance falls to about 0.37 eV.", "The gap of these bands, 0.87 eV, is well under HSE06's with spin–orbit coupling, 2.02, but HSE06 can overstate the gaps of such compounds, so either may be the nearer.", "The remaining notes are on the crystal's structure and ground state.", "The crystal lies 29 meV per atom above another structure of this formula, one from our own calculations in space group P4/nmm."]}, "run_times": {"this_property": ["r²SCAN single point with band energies, 6 runs (3 atoms, 800 k-points): from 4 s (bands at 1 k-point) to 9 s (bands at 251 k-points) on 4 vCPUs, summing to 41 s.", "BoltzTraP2, band interpolation and Boltzmann transport (3 atoms, 4 bands, 647 irreducible k-points): 20 s on 4 vCPUs (AMD EPYC).", "Together these used 4.1 vCPU-minutes."]}}